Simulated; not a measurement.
{"title": "Dissociative adsorption, on bare Ti(0001): NH₃ dissociates at a bond to H", "sort": "dissociative adsorption", "process": "Steps of this sort occur in chemical vapour and atomic layer deposition. These molecules and this surface are one of many combinations that were calculated for comparison, and need not be a working process.", "equation": "NH₃ → NH₂* + H*", "notation": "A star marks what is bound to the surface.", "surface": "bare Ti(0001)", "molecules": ["NH₃, ammonia"], "series": [{"series": "on several surfaces: NH₃ dissociates at a bond to H", "what_changes": "the surface", "here": "bare Ti(0001)"}, {"series": "on bare Ti(0001): HY dissociates at a bond to H", "what_changes": "the molecule HY", "here": "NH₃"}], "method": {"slab": "The slab was cut from the bulk crystal, with 4 atomic layers. The lowest 2 are held at the bulk's places. The cell has r²SCAN+rVV10's own lattice constants. For this record DFT relaxed all but the 32 held atoms of the slab's 64 (Ti₆₄), in a periodic cell of 11.71 by 11.71 Å at 120° (1.19 nm²) that is 22.5 Å high.", "dft": "Plane-wave PAW DFT in our DFT code, with a cutoff of 510 eV (around which the plane waves fade out), a 3×3 mesh of k-points centred on Γ, Gaussian smearing of 0.2 eV and a dipole correction. Each gas is one molecule in a box, at the same cutoff. Structures were converged on r²SCAN+rVV10's own forces, to 0.03 eV/Å unless a doubt says otherwise, by our optimiser, in which a learned potential only chooses the next point. Each energy is then a single point with a search for lower electronic states, magnetic ones included. That search keeps the metal's magnetic order.", "search": "Paths were searched with the potential PET-MAD (PET-MAD-S 1.6, learned from r²SCAN without spin), with D3(BJ) added. From 2 choices of reacting atoms it relaxed 224 poses with the bonds half made, tried to climb from 32 of them to saddles, and drove the bonds from 20 other starts, and found 22 paths, repeats included. The choices were of these sorts: over one Ti atom; with the molecule's H brought to a Ti atom bonded to nine Ti, and its N to a Ti atom bonded to nine Ti. A second learned potential made 176 further searches for saddles and relaxed 200 poses of the adsorbed gas. The path that is given began as the second potential's proposal. 10 of the lowest paths were then tried in DFT. The record gives one that runs downhill from the gas if there is one, and otherwise the lowest, preferring those without side reactions. Each saddle has a negative curvature in DFT, and was followed down on both sides. A lower path, or another reaction altogether, may exist. Any barrier between the gas and the path's start wasn't searched for in DFT.", "zero_point_terms": "They are harmonic, from the vibrations of 5 atoms at and around the reacting bonds, with all the others held. Each is for r²SCAN+rVV10's own states, and needn't suit a method whose value is between others."}, "known_errors": ["This sort of step missed our check against measurements. Against 10 barriers from the gas to the dissociation of H₂, CH₄ and NH₃ on elemental metals, derived from experiments, r²SCAN+rVV10 was off by 0.34 eV on average (55% of their mean size), and too low in 9. Of 24 differences over 0.3 eV between those cases, r²SCAN+rVV10 had the right sign in 24, and was off by 0.26 eV (35%) on average. Most of the references are for a rigid face, where ours relaxes. That of H₂ on Ru is on the way in from the gas, where ours is a later saddle. No precursor was checked.", "In 97 random steps of this kind, searched with one potential, a second search with twice the tries found a path more than 0.1 eV lower, or one with no barrier, in 16, where barriers averaged 0.9 eV. Three slower ones hadn't ended, and neither search can find a mechanism that wasn't among its routes.", "On our structures, mostly of non-metals, VASP's single points repeated 133 of r²SCAN+rVV10's barriers to 0.008 eV on average (1% of their mean size), and 159 reaction energies to 0.012 eV (1%). A finer k-mesh moved such values by under 0.01 eV on average (under 1%), and by 0.17 eV at most.", "Energies are electronic ones, extrapolated to no smearing, with no zero-point, thermal or entropy terms and no spin–orbit coupling. They hold for this slab and coverage, and the slab's size wasn't varied for this case."], "doubts": ["Some of these results are doubtful; see the notes after them."], "reacting_bonds": {"site_and_mechanism": "over one Ti atom", "bonds_to_break": ["H66–N65"], "pairs_that_the_search_drew_together": ["H66–Ti57", "N65–Ti57"]}, "outcome": "One saddle was found on the path.", "values": [{"quantity": "barrier", "definition": "The energy of the saddle less that of the path's start.", "eV": {"r²SCAN+rVV10": 0.47, "rev-vdW-DF2": 0.44, "RPBE": 0.6}, "agreement": "The slab's 2 methods with dispersion span 0.03 eV, or 6% of r²SCAN+rVV10's value.", "zero_point_term_to_add_eV": {"r²SCAN+rVV10": -0.17}}, {"quantity": "saddle's energy from the gas", "definition": "The energy of the saddle less that of the reactants apart. It's negative where the saddle lies below the gas's level.", "eV": {"r²SCAN+rVV10": -0.53, "rev-vdW-DF2": -0.71, "RPBE": -0.05}, "zero_point_term_to_add_eV": {"r²SCAN+rVV10": -0.08}}, {"quantity": "reverse barrier", "definition": "The energy of the saddle less that of the path's end.", "eV": {"r²SCAN+rVV10": 2.02, "rev-vdW-DF2": 1.79, "RPBE": 1.72}, "agreement": "The slab's 2 methods with dispersion span 0.23 eV, or 11% of r²SCAN+rVV10's value.", "zero_point_term_to_add_eV": {"r²SCAN+rVV10": 0.01}}, {"quantity": "adsorption energy", "definition": "The energy of the path's start less that of the reactants apart. It's negative where the gas binds, before it reacts. Only places near the reacting sites were searched.", "eV": {"r²SCAN+rVV10": -1.0, "rev-vdW-DF2": -1.15, "RPBE": -0.65}, "zero_point_term_to_add_eV": {"r²SCAN+rVV10": 0.09}}, {"quantity": "reaction energy", "definition": "The energy of the path's end less that of the reactants apart. It's negative where the step releases energy. The product is the minimum in which this path ends, and may not be the lowest.", "eV": {"r²SCAN+rVV10": -2.55, "rev-vdW-DF2": -2.49, "RPBE": -1.77}, "zero_point_term_to_add_eV": {"r²SCAN+rVV10": -0.09}}, {"quantity": "reaction energy to the lowest product found", "definition": "The same equation's energy, to the lowest product of a separate search over sites and conformers, which a learned potential proposed and DFT relaxed. No path to that product was calculated. This case's series take this value. Its route or site, before it relaxed: over one Ti atom. In it N65 is bonded to H68, H67, Ti57, Ti53 and Ti56; H66 is bonded to Ti61, Ti60 and Ti57.", "eV": {"r²SCAN+rVV10": -2.94, "rev-vdW-DF2": -2.85, "RPBE": -2.14}}], "rate_constants": {"about": "log₁₀ of rates in s⁻¹ over one saddle at one site, by harmonic transition-state theory. Each takes its method's energies, and r²SCAN+rVV10's quantum vibrations of the atoms that the zero-point terms cover, with those under 50 cm⁻¹ raised to that. The spread is that of the methods with dispersion. It isn't the whole error, since tunnelling, other paths, anharmonic motion and the other atoms' entropy are left out. None is given where a barrier is too low for the theory, or from a molecule that the method binds by under 3kT. They haven't been checked against measurements, and aren't rates of growth or etching.", "tables": [{"of": "From the path's start over the saddle. The molecule can desorb instead, so this doesn't rank gases by how readily they react.", "rates": [{"celsius": 100, "log10_per_second": {"r²SCAN+rVV10": 8.0, "rev-vdW-DF2": 8.3, "RPBE": 6.2}, "spread_in_decades": 0.3}, {"celsius": 200, "log10_per_second": {"r²SCAN+rVV10": 8.8, "rev-vdW-DF2": 9.1, "RPBE": 7.5}, "spread_in_decades": 0.3}, {"celsius": 300, "log10_per_second": {"r²SCAN+rVV10": 9.4, "rev-vdW-DF2": 9.6, "RPBE": 8.3}, "spread_in_decades": 0.2}, {"celsius": 400, "log10_per_second": {"r²SCAN+rVV10": 9.8, "rev-vdW-DF2": 10.0, "RPBE": 8.9}, "spread_in_decades": 0.2}]}, {"of": "Backwards from the path's end over the saddle.", "rates": [{"celsius": 100, "log10_per_second": {"r²SCAN+rVV10": -14.4, "rev-vdW-DF2": -11.3, "RPBE": -10.4}, "spread_in_decades": 3.1}, {"celsius": 200, "log10_per_second": {"r²SCAN+rVV10": -8.6, "rev-vdW-DF2": -6.1, "RPBE": -5.4}, "spread_in_decades": 2.5}, {"celsius": 300, "log10_per_second": {"r²SCAN+rVV10": -4.8, "rev-vdW-DF2": -2.8, "RPBE": -2.2}, "spread_in_decades": 2.0}, {"celsius": 400, "log10_per_second": {"r²SCAN+rVV10": -2.1, "rev-vdW-DF2": -0.4, "RPBE": 0.1}, "spread_in_decades": 1.7}]}]}, "notes": ["rev-vdW-DF2's values are less sure, since the program warned of the surface before the step, the path's start, the saddle and the path's end (unconfirmed state).", "In rev-vdW-DF2 the atoms' moments differ much from r²SCAN+rVV10's in the surface before the step, the path's start, the saddle and the path's end.", "In RPBE the atoms' moments differ much from r²SCAN+rVV10's in the surface before the step, the path's start, the saddle and the path's end."], "states": {"about": "All of these are r²SCAN+rVV10's, unless a key names another method. An atom's number is its place in the cell, and a bonded neighbour is any atom within about 1.3 times the sum of the covalent radii, which at a saddle can be a mere contact. Energies count from the surface before the step, with any arriving gas far away. An imaginary wavenumber is from DFT's curvature along a direction that the optimiser's model gave, so its size is a lower limit. Stiff vibrations are the harmonic ones above 1300 cm⁻¹, of the atoms around the reacting bonds alone. Bader's charges are left out where their basins were doubtful, and on a slab with covalent bonds between like atoms, where their signs can mislead. Löwdin's are on another scale, and are too positive by the electrons that their orbitals miss, as their mean shows. Atoms' moments are Hirshfeld's. Where a molecule has no bound empty level, its LUMO is a state of its box. A d band's centre is taken from 10 eV below the Fermi level to 5 eV above. The dipole is the whole cell's, and is positive where its positive end is on top.", "in_order": [{"state": "the surface before the step", "is": "a minimum", "bonded_neighbours_Å": {"Ti57": "9 Ti at 2.77 to 2.93"}, "loewdin_charges_e": {"Ti57": 0.2, "mean of all atoms": 0.18}, "moments_muB": {"cell": 0.58, "Ti57": -1.5}, "work_function_eV": 4.06, "d_band_centres_from_the_fermi_level_eV": {"Ti57": 1.01}, "cell's_moment_by_method_muB": {"r²SCAN+rVV10": 0.6, "rev-vdW-DF2": 13.9, "RPBE": 1.9}, "dipole_e_Å": 0.01}, {"state": "the arriving gas", "is": "a molecule of NH₃", "lengths_Å": {"H66–N65": 1.01}, "stiff_vibrations_per_cm": [1669, 1671, 3472, 3592, 3593], "bonded_neighbours_Å": {"N65": "H67 1.01, H66 1.01, H68 1.01", "H66": "N65 1.01"}, "bader_charges_e": {"N65": -1.05, "H66": 0.35}, "loewdin_charges_e": {"N65": -0.82, "H66": 0.33, "mean of all atoms": 0.04}, "homo_lumo_gap_eV": {"r²SCAN+rVV10": 6.23}}, {"state": "the path's start", "is": "a minimum", "energy_eV": -1.0, "lengths_Å": {"H66–N65": 1.02, "H66–Ti57": 3.68, "N65–Ti57": 3.92}, "stiff_vibrations_per_cm": [1629, 1630, 3422, 3540, 3541], "bonded_neighbours_Å": {"Ti57": "9 Ti at 2.73 to 2.94", "N65": "H66 1.02, H68 1.02, H67 1.02, Ti61 2.26", "H66": "N65 1.02"}, "loewdin_charges_e": {"Ti57": 0.16, "N65": -0.76, "H66": 0.34, "mean of all atoms": 0.17}, "moments_muB": {"cell": 0.85, "Ti57": -1.41, "N65": -0.08, "H66": -0.03}, "work_function_eV": 3.36, "dipole_e_Å": 0.47, "other_bonds_since_the_reactants": "Ti61–N65 formed"}, {"state": "the saddle", "is": "a saddle", "energy_eV": -0.53, "lengths_Å": {"H66–N65": 1.18, "H66–Ti57": 2.17, "N65–Ti57": 2.52}, "imaginary_wavenumber_per_cm": 616, "stiff_vibrations_per_cm": [1333, 1434, 1539, 3387, 3460], "bonded_neighbours_Å": {"Ti57": "N65 2.52, 9 Ti at 2.76 to 3.00", "N65": "H67 1.02, H68 1.02, H66 1.18, Ti61 2.27, Ti60 2.52, Ti57 2.52", "H66": "N65 1.18"}, "loewdin_charges_e": {"Ti57": 0.19, "N65": -0.81, "H66": 0.12, "mean of all atoms": 0.17}, "moments_muB": {"cell": 2.89, "Ti57": -0.9, "N65": -0.06, "H66": -0.01}, "work_function_eV": 3.65, "dipole_e_Å": 0.28, "other_bonds_since_the_reactants": "Ti60–N65 and Ti61–N65 formed"}, {"state": "the path's end", "is": "a minimum", "energy_eV": -2.55, "lengths_Å": {"H66–N65": 2.42, "H66–Ti57": 1.99, "N65–Ti57": 2.32}, "stiff_vibrations_per_cm": [1446, 1515, 3360, 3411], "bonded_neighbours_Å": {"Ti57": "H66 1.99, N65 2.32, 9 Ti at 2.68 to 3.07", "N65": "H67 1.02, H68 1.02, Ti61 2.07, Ti60 2.32, Ti57 2.32", "H66": "Ti56 1.85, Ti60 1.98, Ti57 1.99"}, "loewdin_charges_e": {"Ti57": 0.35, "N65": -0.91, "H66": -0.32, "mean of all atoms": 0.17}, "moments_muB": {"cell": 2.76, "Ti57": -1.08, "N65": -0.07, "H66": -0.05}, "work_function_eV": 3.78, "dipole_e_Å": 0.19, "other_bonds_since_the_reactants": "Ti56–H66, Ti60–N65, Ti60–H66 and Ti61–N65 formed"}]}, "structures": {"about": "Positions in Å of the reacting groups and the atoms that hold them, with the vacuum along +z. The slab is periodic in its plane, so two bonded atoms may be printed a cell apart. The minima and saddles are r²SCAN+rVV10's.", "the path's start": "Ti56 5.85 -1.69 12.99; Ti57 7.33 0.84 12.92; Ti60 8.78 -1.67 12.92; Ti61 10.25 0.85 13.27; N65 10.26 0.85 15.53; H66 9.44 0.37 15.90; H67 11.08 0.38 15.89; H68 10.25 1.80 15.89", "the saddle": "Ti56 5.89 -1.67 12.99; Ti57 7.29 0.81 12.94; Ti60 8.74 -1.69 12.94; Ti61 10.24 0.84 13.09; N65 8.90 0.07 14.74; H66 7.89 -0.52 14.56; H67 9.42 -0.58 15.34; H68 8.61 0.84 15.34", "the path's end": "Ti56 5.80 -1.72 12.90; Ti57 7.35 0.72 13.10; Ti60 8.69 -1.60 13.10; Ti61 10.34 0.90 13.01; N65 9.11 0.19 14.52; H66 7.06 -1.00 14.06; H67 9.46 -0.54 15.15; H68 8.66 0.85 15.15"}, "notes_on_the_results": {"doubts": ["This slab's lowest state is magnetic in r²SCAN+rVV10, and more weakly so in RPBE, which wasn't checked against a measurement.", "The program warned of the lowest product in rev-vdW-DF2 (unconfirmed state).", "An adsorbate that quenches this slab's large moments in r²SCAN+rVV10 pays for that, so it may bind too weakly there."]}, "run_times": ["search for the step's paths with the learned potential PET-MAD and D3(BJ) (68 atoms): 2,340 s on 16 vCPUs (AMD EPYC).", "first guesses at the step's saddles with the learned potential PET-MAD and D3(BJ) (68 atoms): 248 s on 16 vCPUs (AMD EPYC).", "searches for saddles and their ends with a learned potential, and not DFT, 3 runs (68 atoms): 8 to 21 s each on one shared H100.", "turning groups about their bonds, with no energies: 2 s on 4 vCPUs (Intel Xeon).", "relaxations with a learned potential, and not DFT, 2 runs (68 atoms): 14 to 32 s each on one shared H100.", "checks of the proposed structures with the learned potential PET-MAD and D3(BJ), 2 runs (68 atoms): 16 to 74 s each on 8 vCPUs (AMD EPYC, Intel Xeon).", "r²SCAN+rVV10 relaxation in our DFT code, with the learned potential PET-MAD choosing the steps, 8 runs (64 to 68 atoms): 302 to 1,497 s each on 32 vCPUs (AMD EPYC, Intel Xeon).", "r²SCAN+rVV10 single point in our DFT code, with a search for lower electronic states, 11 runs (64 to 68 atoms): 252 to 1,087 s each on 32 vCPUs (AMD EPYC, Intel Xeon).", "r²SCAN+rVV10 relaxation of a molecule in our DFT code, with the learned potential PET-MAD choosing the steps (4 atoms): 14 s on 8 vCPUs (AMD EPYC).", "r²SCAN+rVV10 single point of a molecule in our DFT code, with a search for lower electronic states (4 atoms): 14 s on 8 vCPUs (AMD EPYC).", "r²SCAN+rVV10 search for saddles and their ends in our DFT code, with the learned potential PET-MAD choosing the steps (68 atoms): 7,676 s on 32 vCPUs (AMD EPYC).", "search for the lowest product with the learned potential PET-MAD and D3(BJ) (68 atoms): 347 s on 16 vCPUs (AMD EPYC).", "rev-vdW-DF2 single point in our DFT code, with a search for lower electronic states, 2 runs (64 to 68 atoms): 561 to 1,438 s each on 32 vCPUs (Intel Xeon).", "RPBE single point in our DFT code, with a search for lower electronic states, 2 runs (64 to 68 atoms): 145 to 388 s each on 32 vCPUs (AMD EPYC, Intel Xeon).", "rev-vdW-DF2 single point of a molecule in our DFT code, with a search for lower electronic states (4 atoms): 11 s on 8 vCPUs (AMD EPYC).", "RPBE single point of a molecule in our DFT code, with a search for lower electronic states (4 atoms): 7 s on 8 vCPUs (AMD EPYC).", "rev-vdW-DF2 single points on 3 structures in our DFT code, with a search for lower electronic states (68 atoms): 5,236 s on 32 vCPUs (Intel Xeon).", "RPBE single points on 3 structures in our DFT code, with a search for lower electronic states (68 atoms): 949 s on 32 vCPUs (Intel Xeon).", "r²SCAN+rVV10 force constants by finite differences in our DFT code, 4 runs (64 to 68 atoms): 369 to 1,124 s each on 32 vCPUs (AMD EPYC).", "r²SCAN+rVV10 force constants by finite differences in our DFT code (4 atoms): 47 s on 8 vCPUs (AMD EPYC)."]}